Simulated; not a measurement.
{"formula": "Ba3SbO6", "space_group": "P2_1/c", "property": "magnetic ground state among collinear orders", "method": {"name": "r²SCAN", "program": "dft", "known_error": "On oxides and halides that come out as metals without a U in our tests, it told rightly whether a magnet has a net moment or is an antiferromagnet in 25 of 44, and gave moments to 32 of 38 that have no magnetic order. Its competing phases and elements may have used one too. Put on one zero, their energies agreed within 0.13 meV per atom in nine of ten, but about one magnetic run in fifty ended in another state."}, "notes": ["The moments are spins alone, and a site's is that within a sphere whose radius is about 0.4 of its atom's shortest bond.", "A label such as O1 counts that element's sites, in the structure's order.", "The values with spin–orbit coupling rest on a further run, with no atom moved and the spins started along c. All the others leave it out.", "Without a U, r²SCAN can turn an insulating oxide or halide with moments into a metal.", "r²SCAN can give a metal moments that are too large, or that the real one lacks, and can choose the wrong order."], "caution": "Some of these results are doubtful; see the notes after them.", "values": {"magnetic_order": "ferromagnetic", "kind_of_order_is_decided_in_this_method": false, "net_moment_μB_per_formula_unit": 1.0, "magnetisation_T": 0.067, "site_moments_μB": {"O1": 0.19, "O2": 0.08, "O3": 0.21}, "spin_polarisation_at_fermi_level_percent": -100, "whole_band_gap_of_the_insulating_spin_eV": 4.77, "with_spin_orbit": {"sizes_of_spin_moments_μB": {"O": {"from": 0.08, "to": 0.21}}, "net_spin_moment_μB_per_formula_unit": 1.0}, "without_it_on_the_same_k_points": {"sizes_of_spin_moments_μB": {"O": {"from": 0.08, "to": 0.21}}, "net_spin_moment_μB_per_formula_unit": 1.0}, "list_of_orders": [{"order": "parallel spins", "energy_meV_per_magnetic_atom": 0}, {"order": "spins opposed in all of the O1–O3 pairs at 3.53 Å and all of the O1–O1 pairs at 3.80 Å", "energy_meV_per_magnetic_atom": 2.7}, {"order": "spins opposed in none of the O1–O3 pairs at 3.53 Å and all of the O1–O1 pairs at 3.80 Å", "energy_meV_per_magnetic_atom": 4.2}]}, "structure": {"cell": {"a": 6.218, "b": 6.374, "c": 10.77, "beta": 124.87}, "sites": [["Ba", "2a", 0, 0, 0], ["Ba", "4e", 0.2614, 0.0395, 0.7475], ["Sb", "2d", 0.5, 0, 0.5], ["O", "4e", 0.1936, 0.0416, 0.2863], ["O", "4e", 0.2851, 0.6802, 0.0405], ["O", "4e", 0.3858, 0.2481, 0.0593]], "relaxed_in": "r²SCAN", "starting_structure": "a calculated one from the Alexandria database"}, "ground_state": {"method": "r²SCAN", "program": "dft", "energy_above_hull_meV_per_atom": 72}, "notes_on_the_results": {"notes": ["By their coarse meshes of k-points, the list's energies can be several meV off.", "The polarisation is averaged over about 0.1 eV, and is negative since it favours the minority spin.", "The magnetic order is undecided, since the lowest states are too close to rank with confidence. One of them has opposed spins and no net moment, and the values are for another.", "This is the lowest state found from 54 collinear starts. The list's distances and energies, per magnetic atom, are from rougher runs with fewer k-points, on the structure relaxed from parallel spins. With the two compared states relaxed and with the full k-points, the best other state lies 2.9 meV per magnetic atom higher. The list leaves out further states, from +4.8 up. The atoms that count as magnetic here are 2/3 of the O.", "It is a half-metal, with its gap in the majority spin."]}}